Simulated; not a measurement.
{"material": "amorphous SiO₂/largely crystalline HfO₂ with an oxide layer of Zr", "family": "dipole layers between amorphous silica and largely crystalline hafnia", "design": {"dopant": "Zr", "codopant": null, "share": 50}, "added_cations_1e14_per_cm2": {"Zr": 7.26}, "method": "Learned potentials made this structure. NEP89 quenched the two films, and PET-MAD relaxed them, and then, with every mass set to 25 u, melted the middle of the stack at 5000 K, held it at 3200 K for 4.5 ps, cooled it to 1400 K in 9 ps and then to 100 K, and relaxed it. r²SCAN at 500 eV (PAW, Γ point, dipole correction) then relaxed it for up to 12 steps, towards 0.12 eV/Å. Atoms tagged 0 stayed where the potentials put them, and those tagged 2 moved as one body. The undoped stacks' and crystalline oxides' values were calculated beforehand in the DFT code, with the same PAW files. A threshold shift is the vacuum step of a blank, which is the same stack with a layer of HfO₂, less this stack's.", "check_against_measurements": "This method missed its check: for six elements, differences between mean shifts were 0.32 V off, where 0.25 was allowed and predicting no change gives 0.44. That supports a large change's direction, and not its size. The other quantities are unchecked. No measured shift was compared for Zr.", "limits": "There is no silicon channel, gate metal or fixed charge, and the layer was put at the interface by hand. The potentials have no explicit long-range electrostatics. PET-MAD's energies favour large dipoles more than r²SCAN's do, so it probably exaggerates differences between layers. The slab's free faces can set its gap. The melt's height is fixed by an assumed volume for each oxide, which the added thickness mostly repeats.", "note": "This is one small glass. Its step scatters from glass to glass by 0.6 to 1.2 V, depending on the layer, so only the mean of many is a prediction. A state's shares are as the DFT code divides it among the atoms, and another division would give other shares.", "zero_of_the_shifts": "The blank only adds HfO₂ to HfO₂, which should shift nothing, yet its vacuum step lies 0.26 ± 0.05 V from that of the stack with no layer, for an unknown cause. So the zero of these shifts is unsure by about that much, and those from the blank were mostly more negative than the measured ones. This layer's mean shift is negative from the blank and positive from the stack with no layer, so the calculation doesn't show which way it moves a threshold.", "threshold_shift_of_all_cells_V": {"mean": -0.075, "standard_error": 0.065, "cells": 125, "mean_from_the_stack_with_no_layer": 0.199}, "r2SCAN": {"vacuum_step_hafnia_less_silica_eV": -0.887, "slab_gap_eV": 4.128, "highest_filled_state_shares": {"O": 0.94, "Si": 0.0, "Hf": 0.06, "Zr": 0.0}, "lowest_empty_state_shares": {"O": 0.35, "Si": 0.01, "Hf": 0.06, "Zr": 0.58}, "threshold_shift_V": -0.732, "largest_force_left_eV_per_angstrom": 0.1, "dopants": {"Zr": {"effective_coordination_number": 5.04, "oxygen_bond_angstrom": 2.066, "share_of_its_oxygens_on_Si": 0.34, "share_of_its_oxygens_on_Hf": 0.52}}, "Si_O_Si_bridges": 42, "oxygens_on_one_Si": 11, "O_O_bonds": 0}, "structure_from_the_learned_potentials": {"cell_angstrom": [10.5, 10.5, 30.0], "elements": "O O O O O O Si Si O Si Si O Si Si O O O Si O O O O O Si O Si O O O O O O Si O O Si Si Si O Si O O O O Si O O O Si O O Si Si Si O Si O O O Si O Si O O O Si O O O Si O O O Hf O Hf O O Hf O O O O O Hf Hf O O O O O O Hf O Hf O O O O Hf O O O O O O Hf Hf Hf Hf O O Hf O O O Hf Hf O O O Hf O O O Hf Hf Hf O Hf O O O Hf Hf O O Hf O O O O O Hf Zr Zr Zr O O Zr O Zr Zr O O O Zr O O Zr O O O O O O O O", "tags": "010010110101110000001111100001100101110110010101000011100010001111111111211221122212122212112112111122211112121122222122212122222121121112112111111111111111111111111111", "positions_angstrom": [[6.141, 8.973, 7.742], [9.934, 3.79, 13.463], [9.391, 1.949, 9.502], [10.166, 5.298, 6.696], [0.692, 7.695, 10.316], [6.963, 2.756, 8.855], [8.372, 3.202, 9.605], [3.614, 1.604, 14.531], [1.742, 6.793, 5.924], [4.068, 8.66, 10.892], [8.683, 5.002, 7.302], [8.838, 0.55, 11.631], [8.493, 3.66, 12.761], [2.695, 9.724, 13.098], [5.403, 3.307, 6.897], [3.148, 7.397, 8.101], [1.824, 9.548, 8.425], [3.17, 6.574, 6.696], [3.683, 3.306, 8.875], [4.172, 9.455, 9.492], [5.28, 8.901, 11.896], [7.769, 2.313, 13.435], [9.161, 6.362, 11.489], [3.512, 3.282, 10.475], [4.099, 7.044, 10.606], [0.199, 6.823, 6.446], [8.494, 9.266, 7.018], [4.538, 7.1, 5.968], [6.724, 8.22, 5.447], [4.92, 4.387, 15.258], [3.178, 5.68, 13.804], [7.877, 6.436, 7.081], [0.592, 8.653, 9.012], [2.648, 2.286, 11.214], [10.077, 9.801, 9.496], [9.037, 0.424, 10.005], [10.494, 7.288, 11.718], [6.234, 8.833, 13.192], [7.638, 0.006, 9.256], [7.652, 6.3, 12.109], [2.082, 4.531, 15.842], [3.407, 5.007, 6.948], [8.854, 4.558, 8.876], [1.195, 6.537, 12.519], [5.357, 8.448, 6.385], [8.854, 8.287, 15.846], [4.016, 9.436, 6.727], [3.741, 0.404, 13.465], [8.147, 7.855, 6.236], [7.968, 3.675, 6.617], [6.979, 1.038, 6.909], [7.304, 10.127, 7.73], [3.382, 4.424, 14.789], [5.101, 5.798, 10.342], [6.849, 10.326, 13.186], [4.506, 4.257, 7.864], [0.11, 7.644, 7.848], [5.345, 5.358, 8.777], [7.316, 7.641, 12.926], [3.329, 9.028, 8.176], [9.567, 7.525, 5.468], [6.842, 2.643, 7.245], [8.284, 3.496, 11.176], [9.069, 0.186, 14.376], [2.725, 9.344, 11.518], [8.175, 0.704, 13.12], [4.404, 4.49, 11.069], [0.046, 10.179, 16.495], [6.561, 6.097, 10.933], [2.177, 6.924, 13.754], [9.998, 8.45, 12.715], [2.68, 1.283, 15.826], [10.348, 3.541, 24.551], [3.372, 9.174, 19.083], [3.624, 6.711, 16.445], [10.346, 10.231, 23.026], [5.096, 9.113, 22.738], [6.886, 5.231, 20.858], [5.093, 6.524, 20.406], [5.096, 6.391, 22.539], [5.097, 3.861, 22.729], [6.844, 3.542, 24.549], [10.412, 2.551, 20.71], [8.596, 9.116, 22.733], [4.959, 1.364, 20.475], [6.846, 4.98, 23.019], [10.349, 6.347, 24.491], [10.344, 1.098, 24.503], [8.693, 2.777, 18.962], [1.595, 9.111, 22.734], [10.376, 5.182, 20.803], [3.287, 5.218, 20.867], [1.595, 7.639, 24.123], [3.3, 10.448, 20.859], [3.306, 3.85, 19.262], [8.597, 3.866, 22.737], [5.206, 10.404, 19.122], [8.352, 4.497, 15.73], [8.339, 7.808, 18.613], [6.888, 9.148, 19.289], [5.104, 1.14, 22.542], [8.596, 6.394, 22.536], [3.343, 8.787, 24.553], [6.983, 10.46, 20.911], [5.138, 7.874, 18.777], [3.349, 7.755, 20.597], [6.977, 3.987, 19.168], [1.596, 2.392, 24.128], [8.678, 6.697, 20.412], [5.096, 7.64, 24.126], [1.507, 2.64, 18.739], [7.245, 1.33, 16.258], [10.348, 4.978, 23.02], [3.347, 6.345, 24.495], [1.601, 6.388, 22.537], [10.344, 8.788, 24.55], [3.346, 10.225, 23.025], [1.796, 6.432, 16.98], [6.846, 6.348, 24.494], [6.847, 8.789, 24.552], [8.597, 1.146, 22.542], [1.515, 1.23, 20.465], [1.598, 3.859, 22.733], [6.35, 3.357, 17.409], [3.348, 3.539, 24.55], [3.347, 4.977, 23.02], [8.595, 7.644, 24.121], [5.098, 2.394, 24.124], [3.349, 1.097, 24.494], [8.668, 1.255, 20.401], [1.592, 1.139, 22.545], [6.857, 7.718, 20.713], [10.389, 7.678, 20.511], [6.846, 10.232, 23.027], [10.347, 3.892, 19.238], [10.332, 0.083, 20.883], [1.914, 7.78, 18.472], [8.597, 2.393, 24.128], [3.27, 2.547, 20.765], [8.408, 0.075, 18.711], [6.851, 1.099, 24.502], [10.367, 5.68, 16.776], [8.628, 5.289, 18.816], [1.583, 6.697, 20.383], [1.255, 1.123, 17.113], [8.46, 6.602, 16.959], [8.435, 10.326, 16.654], [1.179, 7.273, 15.049], [1.849, 0.081, 18.772], [5.188, 7.9, 16.455], [10.387, 2.533, 16.568], [6.619, 3.355, 15.55], [10.367, 9.063, 14.553], [7.579, 4.982, 13.096], [1.326, 10.162, 13.779], [3.134, 3.03, 13.961], [10.322, 4.095, 15.446], [5.07, 1.723, 15.248], [6.597, 9.497, 17.153], [5.26, 0.786, 17.115], [5.035, 4.938, 19.067], [6.569, 6.48, 16.677], [6.655, 2.452, 20.407], [3.093, 8.248, 13.687], [3.994, 9.666, 17.042], [1.699, 5.206, 18.777], [5.594, 8.551, 14.623], [4.359, 2.154, 18.496]]}, "structure_after_r2SCAN": {"cell_angstrom": [10.5, 10.5, 30.0], "elements": "O O O O O O Si Si O Si Si O Si Si O O O Si O O O O O Si O Si O O O O O O Si O O Si Si Si O Si O O O O Si O O O Si O O Si Si Si O Si O O O Si O Si O O O Si O O O Si O O O Hf O Hf O O Hf O O O O O Hf Hf O O O O O O Hf O Hf O O O O Hf O O O O O O Hf Hf Hf Hf O O Hf O O O Hf Hf O O O Hf O O O Hf Hf Hf O Hf O O O Hf Hf O O Hf O O O O O Hf Zr Zr Zr O O Zr O Zr Zr O O O Zr O O Zr O O O O O O O O", "tags": "010010110101110000001111100001100101110110010101000011100010001111111111211221122212122212112112111122211112121122222122212122222121121112112111111111111111111111111111", "positions_angstrom": [[6.141, 8.973, 7.742], [10.087, 3.657, 13.354], [9.391, 1.949, 9.502], [10.166, 5.298, 6.696], [0.756, 7.686, 10.29], [6.963, 2.756, 8.855], [8.37, 3.199, 9.607], [3.844, 1.384, 14.535], [1.742, 6.793, 5.924], [4.117, 8.629, 10.882], [8.683, 5.002, 7.302], [8.901, 0.509, 11.632], [8.598, 3.597, 12.753], [2.812, 9.521, 13.164], [5.403, 3.307, 6.897], [3.148, 7.397, 8.101], [1.824, 9.548, 8.425], [3.17, 6.574, 6.696], [3.683, 3.306, 8.875], [4.172, 9.455, 9.492], [5.377, 8.861, 11.829], [7.9, 2.238, 13.46], [9.229, 6.34, 11.424], [3.7, 3.157, 10.477], [4.15, 7.01, 10.598], [0.199, 6.823, 6.446], [8.494, 9.266, 7.018], [4.538, 7.1, 5.968], [6.724, 8.22, 5.447], [5.037, 4.185, 15.092], [3.164, 5.395, 13.699], [7.877, 6.436, 7.081], [0.592, 8.653, 9.012], [3.086, 2.003, 11.23], [10.077, 9.801, 9.496], [9.042, 0.421, 10.004], [10.581, 7.223, 11.682], [6.31, 8.784, 13.14], [7.638, 0.006, 9.256], [7.743, 6.255, 12.088], [2.24, 4.292, 15.828], [3.407, 5.007, 6.948], [8.854, 4.558, 8.876], [1.259, 6.396, 12.428], [5.357, 8.448, 6.385], [9.033, 8.075, 15.877], [4.016, 9.436, 6.727], [3.914, 0.148, 13.518], [8.147, 7.855, 6.236], [7.968, 3.675, 6.617], [6.979, 1.038, 6.909], [7.304, 10.127, 7.73], [3.479, 4.191, 14.722], [5.149, 5.761, 10.356], [6.914, 10.282, 13.174], [4.506, 4.257, 7.864], [0.11, 7.644, 7.848], [5.345, 5.358, 8.777], [7.423, 7.621, 12.869], [3.329, 9.028, 8.176], [9.567, 7.525, 5.468], [6.842, 2.643, 7.245], [8.256, 3.453, 11.181], [9.151, 0.039, 14.371], [2.776, 9.261, 11.561], [8.268, 0.618, 13.134], [4.486, 4.433, 11.068], [0.146, 10.047, 16.478], [6.617, 6.027, 10.948], [2.245, 6.705, 13.68], [10.158, 8.384, 12.709], [3.15, 1.01, 15.989], [10.514, 3.143, 24.513], [3.525, 8.806, 19.049], [3.749, 6.462, 16.316], [10.512, 9.833, 22.988], [5.262, 8.715, 22.7], [7.096, 4.873, 20.823], [5.258, 6.197, 20.385], [5.261, 5.993, 22.501], [5.263, 3.463, 22.691], [7.01, 3.144, 24.51], [10.584, 2.168, 20.631], [8.762, 8.718, 22.695], [5.151, 0.994, 20.443], [7.012, 4.582, 22.981], [10.514, 5.949, 24.453], [10.51, 0.7, 24.464], [8.849, 2.403, 18.924], [1.761, 8.713, 22.696], [10.547, 4.789, 20.745], [3.398, 4.831, 20.844], [1.761, 7.241, 24.085], [3.467, 10.062, 20.814], [3.481, 3.512, 19.252], [8.763, 3.468, 22.699], [5.345, 10.081, 19.041], [8.556, 4.217, 15.64], [8.453, 7.44, 18.59], [7.012, 8.793, 19.238], [5.27, 0.742, 22.504], [8.762, 5.995, 22.498], [3.509, 8.389, 24.515], [7.112, 10.086, 20.871], [5.297, 7.528, 18.723], [3.516, 7.371, 20.563], [7.169, 3.639, 19.165], [1.762, 1.994, 24.089], [8.836, 6.326, 20.374], [5.261, 7.242, 24.088], [1.721, 2.284, 18.725], [7.303, 1.156, 16.436], [10.514, 4.58, 22.982], [3.512, 5.946, 24.457], [1.766, 5.99, 22.499], [10.51, 8.39, 24.512], [3.512, 9.827, 22.987], [1.951, 6.155, 16.935], [7.011, 5.95, 24.456], [7.012, 8.391, 24.513], [8.763, 0.748, 22.504], [1.686, 0.854, 20.431], [1.764, 3.461, 22.695], [6.547, 3.454, 17.334], [3.513, 3.14, 24.512], [3.513, 4.579, 22.982], [8.761, 7.245, 24.083], [5.264, 1.996, 24.086], [3.514, 0.698, 24.456], [8.832, 0.884, 20.372], [1.758, 0.741, 22.506], [7.0, 7.368, 20.683], [10.544, 7.294, 20.494], [7.012, 9.833, 22.988], [10.518, 3.513, 19.16], [10.505, -0.293, 20.844], [2.054, 7.446, 18.466], [8.762, 1.995, 24.09], [3.464, 2.16, 20.718], [8.554, -0.297, 18.706], [7.016, 0.701, 24.464], [10.526, 5.48, 16.635], [8.824, 4.935, 18.744], [1.735, 6.309, 20.351], [1.484, 0.862, 17.076], [8.611, 6.309, 16.907], [8.516, 10.133, 16.668], [1.285, 7.074, 14.988], [2.033, -0.239, 18.702], [5.329, 7.631, 16.344], [10.677, 2.37, 16.607], [6.735, 3.173, 15.513], [10.469, 8.872, 14.595], [7.745, 4.959, 13.107], [1.522, 9.979, 13.984], [3.176, 2.74, 14.002], [10.49, 3.864, 15.366], [5.342, 1.544, 15.127], [6.72, 9.212, 17.083], [5.272, 0.478, 17.036], [5.198, 4.604, 19.116], [6.753, 6.257, 16.446], [6.835, 2.081, 20.386], [3.21, 7.995, 13.609], [4.09, 9.274, 17.027], [1.861, 4.865, 18.697], [5.661, 8.448, 14.557], [4.638, 1.889, 18.436]]}, "run_times": ["melt and quench of 2 cells with the learned potential PET-MAD, 64 runs (168 atoms): 2,068 to 5,684 s each on 4 vCPUs (AMD EPYC, Intel Xeon).", "r²SCAN relaxation, 127 runs (168 atoms): 86 to 1,013 s each on 16 vCPUs (AMD EPYC, Intel Xeon).", "HSE06 single point, 4 runs (168 atoms): 453 to 601 s each on 16 vCPUs (AMD EPYC)."]}